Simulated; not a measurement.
{"material": "amorphous SiO₂", "defect": "interstitial Fe", "method": "These results are calculated by density functional theory, in the hybrid HSE06 unless a key names another functional. The film is modelled by 6 periodic cells, with no surface, which were chosen from 12 for a low energy, a wide gap and few dangling bonds. First the learned potential PET-MAD-S 1.6 quenched them from the melt at about 80 K/ps, with springs to keep hot anions from pairing. r²SCAN then aged each by keeping whichever of over 100 local disturbances lowered it, and r²SCAN+rVV10 relaxed it to zero stress. Plain r²SCAN then relaxed its atoms once more. Each site is a random hollow of a cell. The film only relaxes about the defect, and isn't melted or annealed with it, so an impurity that was there during growth may be bonded otherwise. The search can move the defect by a bond or more, and to another place at each charge. Our plane-wave PAW DFT code relaxed each charge at fixed volume and spin, first in r²SCAN (500 eV) from distorted starts and from the neighbouring charges' structures, and then in HSE06 (450 eV) from the best of those, at the k-point (¼, ¼, ¼), with Γ too for the band edges. Spin–orbit coupling and zero-point motion are left out. Charged cells have Kumagai and Oba's correction, and vertical levels that of Gake et al., both in our own code, with the film's dielectric constants from perturbation theory in r²SCAN, at Γ in one to three of its cells.", "known_error": "In our tests, mostly on vacancies, H and main-group guests in oxides and nitrides, a site's thermodynamic level in HSE06 moved by 0.05 eV in VASP at the same structures (root mean square), by 0.2 in a cell four times as large, and by 0.2 with 60% more starts, which moved a mean of six sites by 0.1. Most hardly moved, and a few by 1 eV or more. Those starts moved HSE06's vertical levels by 0.4 eV, and formation energies in both HSE06 and r²SCAN by 0.2, apart from two sites in Si₃N₄. Where we compared them, HSE06's gaps of such cells lay from about 1.5 eV under measured ones (SiO₂ and AlN) to about 1 over (Nb₂O₅), so whether a level near an edge is in a real film's gap isn't settled.", "check_against_measurements": "In HSE06, eleven vertical levels in amorphous oxides were 0.9 eV from measured absorption, photoemission and detrapping energies (root mean square), which misses our bar of 0.6, though an absorption also has the attraction that these leave out. The error in a change was 1.2 eV, against 2.1 for predicting none. HSE06's thermodynamic levels in two silicate glasses failed against redox potentials in melts: under 80% of pairs were in order, and changes were worse than predicting none. A melt compensates each charge and these cells don't, and the errors follow the defect's charge, by about 1 eV for each unit.", "warnings": ["Some of these results are doubtful; see the notes after them."], "definitions": "A level is the Fermi level at which two relaxed charges are equal in energy, whatever barrier lies between them. A vertical level keeps the atoms of its first charge, and has no attraction between electron and hole. Each method's edges are its own highest filled and lowest empty levels of the same cell with nothing added. They can be tail states, and they and the film's own traps can lie on the miscoordinated atoms that a fast quench leaves. U is the level at which a charge gains an electron less that at which it loses one. It is given only at sites where every carrier is on or beside the defect, and the spin on the Fe changes in both steps with no bond between anions made or broken, so its mean needn't be the difference of the mean levels. A carrier counts as spread if under about half of it lies in a sphere of 15 atoms' volume. So small a cell can't hold a shallow, hydrogen-like state. A state with no unpaired electron is spin-restricted. Each method has its own state of each charge, which is the lowest that it found, except that one with a spread carrier has to be 0.7 eV lower to count, and one with a carrier trapped elsewhere 0.5 eV. Charges that weren't tried can be lower, as the film itself can trap further carriers. A bond is any contact within 0.45 Å of the covalent radii's sum that no third atom bridges at over 80°. Formation energies have the Fermi level at the method's own valence edge, and exchange atoms with bcc Fe. They leave out what the glass itself gained, where undoing the defect shows a gain. If the Fe held all the change, its formal valence would be the charge. An atom's spin or share is that in its Voronoi cell.", "charges_tried": ["+2", "+1", "0"], "charges_left_out_as_too_large_for_the_cell": ["+4", "+3"], "site": "2 of 6", "place_angstrom": [0.19, 0.91, 4.12], "the_host_cells_atoms_by_number_of_bonds_in_r2scan": {"O": {"2": 72}, "Si": {"4": 36}}, "structure_before_relaxing_made_from_the_r2scan_host": {"lattice_angstrom": [[11.727, 0.015, -0.007], [0.015, 11.403, 0.171], [-0.007, 0.171, 11.573]], "positions_angstrom": {"O1": [3.82, 2.45, 1.67], "O2": [4.86, 1.62, 11.24], "O3": [5.85, 9.45, 1.54], "O4": [7.17, 10.68, 3.38], "O5": [0.85, 3.22, 7.81], "O6": [8.36, 8.76, 2.03], "O7": [6.43, 3.31, 5.99], "O8": [9.11, 4.17, 11.43], "O9": [11.18, 3.27, 10.03], "O10": [3.22, 9.47, 1.35], "O11": [8.32, 3.77, 4.19], "O12": [1.16, 5.36, 11.24], "O13": [7.91, 1.78, 7.53], "O14": [8.79, 6.46, 0.84], "O15": [11.63, 5.28, 2.88], "O16": [5.78, 6.83, 11.23], "O17": [3.09, 5.37, 9.44], "O18": [7.32, 2.04, 10.7], "O19": [3.64, 5.29, 0.4], "O20": [8.17, 5.28, 6.36], "O21": [9.35, 11.15, 6.89], "O22": [2.46, 0.52, 0.26], "O23": [4.16, 6.84, 4.23], "O24": [1.59, 3.27, 2.78], "O25": [9.71, 1.6, 11.51], "O26": [4.35, 0.02, 2.32], "O27": [10.11, 4.2, 7.78], "O28": [1.82, 3.36, 5.32], "O29": [9.74, 2.1, 5.67], "O30": [3.39, 2.97, 7.4], "O31": [10.5, 1.63, 8.13], "O32": [2.71, 7.66, 7.98], "O33": [7.91, 6.12, 9.99], "O34": [2.26, 5.29, 6.94], "O35": [10.15, 9.5, 11.03], "O36": [11.37, 3.28, 1.02], "O37": [10.45, 6.17, 10.46], "O38": [9.48, 6.71, 3.33], "O39": [6.07, 1.78, 3.05], "O40": [0.41, 8.67, 6.94], "O41": [2.91, 10.07, 10.35], "O42": [8.49, 11.21, 10.05], "O43": [2.39, 10.21, 7.74], "O44": [5.48, 5.63, 2.1], "O45": [10.49, 5.0, 5.21], "O46": [3.56, 0.79, 8.89], "O47": [9.61, 8.83, 5.98], "O48": [8.69, 1.38, 3.32], "O49": [3.83, 4.37, 3.79], "O50": [10.86, 8.05, 1.54], "O51": [5.88, 4.16, 11.47], "O52": [2.65, 8.63, 5.55], "O53": [0.72, 6.24, 8.84], "O54": [0.58, 7.9, 10.9], "O55": [0.8, 9.96, 0.5], "O56": [4.88, 9.89, 8.46], "O57": [7.2, 9.56, 7.13], "O58": [11.51, 7.32, 4.8], "O59": [6.25, 5.4, 4.52], "O60": [7.83, 11.16, 0.94], "O61": [7.63, 8.71, 10.56], "O62": [7.03, 0.81, 5.27], "O63": [10.34, 6.71, 7.13], "O64": [10.8, 2.86, 3.47], "O65": [5.33, 1.24, 7.14], "O66": [3.54, 1.84, 4.09], "O67": [5.32, 2.93, 9.14], "O68": [4.46, 9.29, 3.81], "O69": [5.12, 8.33, 6.26], "O70": [9.31, 9.15, 8.58], "O71": [6.15, 7.63, 8.66], "O72": [2.7, 3.19, 10.94], "Si73": [8.33, 0.85, 11.11], "Si74": [0.28, 6.41, 10.38], "Si75": [0.06, 3.68, 2.53], "Si76": [5.88, 2.74, 10.65], "Si77": [4.47, 9.85, 2.3], "Si78": [10.8, 6.07, 4.03], "Si79": [5.82, 8.86, 7.63], "Si80": [11.47, 8.79, 0.22], "Si81": [9.37, 1.3, 7.03], "Si82": [6.67, 1.8, 6.49], "Si83": [3.46, 10.57, 8.91], "Si84": [10.33, 3.1, 11.4], "Si85": [8.88, 9.63, 10.06], "Si86": [6.84, 7.34, 10.1], "Si87": [11.11, 3.1, 8.43], "Si88": [3.4, 1.83, 0.23], "Si89": [8.82, 9.66, 7.13], "Si90": [2.02, 8.8, 7.04], "Si91": [7.33, 9.98, 1.93], "Si92": [4.92, 5.55, 3.63], "Si93": [2.36, 10.31, 0.25], "Si94": [4.12, 8.26, 4.99], "Si95": [10.93, 7.91, 6.2], "Si96": [4.49, 1.52, 2.82], "Si97": [7.23, 0.81, 3.68], "Si98": [7.3, 4.45, 5.26], "Si99": [9.41, 2.56, 4.17], "Si100": [9.04, 5.75, 11.09], "Si101": [2.69, 3.24, 3.97], "Si102": [2.24, 6.15, 8.3], "Si103": [2.64, 4.81, 10.9], "Si104": [4.38, 2.0, 8.19], "Si105": [9.36, 7.51, 1.93], "Si106": [5.25, 5.38, 0.51], "Si107": [9.77, 5.28, 6.65], "Si108": [2.07, 3.68, 6.87], "Fe109": [0.19, 0.91, 4.12]}}, "gap_in_hse06_ev": 7.51, "gap_in_r2scan_ev": 6.36, "levels": [{"charges": "+2/+1", "above_valence_edge_in_hse06_ev": 3.45, "below_conduction_edge_in_hse06_ev": 4.06, "above_valence_edge_in_r2scan_ev": 2.38}, {"charges": "+1/0", "above_valence_edge_in_hse06_ev": 5.16, "below_conduction_edge_in_hse06_ev": 2.35, "above_valence_edge_in_r2scan_ev": 4.33}], "vertical_levels": [{"from_charge": "+2", "to_charge": "+1", "above_valence_edge_in_hse06_ev": 4.5, "below_conduction_edge_in_hse06_ev": 3.01}, {"from_charge": "+1", "to_charge": "+2", "above_valence_edge_in_hse06_ev": 2.34, "below_conduction_edge_in_hse06_ev": 5.17}, {"from_charge": "+1", "to_charge": "0", "above_valence_edge_in_hse06_ev": 7.12, "below_conduction_edge_in_hse06_ev": 0.39}, {"from_charge": "0", "to_charge": "+1", "above_valence_edge_in_hse06_ev": 3.06, "below_conduction_edge_in_hse06_ev": 4.45}], "u_by_charge_in_hse06_ev": {"+1": 1.72}, "states_in_hse06": [{"charge": "+2", "unpaired_electrons": 4, "carriers": "on or beside the defect", "lowest_of_the_charges_tried_at_fermi_levels": "below 3.45 eV", "formation_energy_in_r2scan_ev": -2.46, "correction_included_in_hse06_ev": 2.04, "bonds_of_the_added_Fe": "O at 2.07, O at 2.08, O at 2.10, O at 2.21 Å", "atoms_with_most_spin": [{"atom": "Fe109", "spin": 3.77}], "other_minima": [{"uncorrected_energy_over_this_in_hse06_ev": 0.1, "unpaired_electrons": 4}], "unpaired_electrons_tried_in_either_method": [0, 2, 4], "starts": {"HSE06": 2, "r²SCAN": 18}, "largest_force_ev_per_angstrom": 0.029, "relaxed_positions_of_atoms_that_moved_over_0.15_angstrom": {"O1": [3.63, 2.22, 1.79], "O3": [5.81, 9.58, 1.48], "O5": [0.79, 3.35, 7.71], "O21": [9.37, 11.13, 6.74], "O23": [3.89, 6.58, 4.44], "O24": [1.47, 3.18, 2.83], "O26": [4.07, -0.21, 2.68], "O28": [1.89, 3.76, 5.27], "O31": [10.56, 1.61, 7.97], "O38": [9.55, 6.84, 3.4], "O39": [5.87, 1.62, 3.1], "O43": [2.49, 10.25, 7.62], "O48": [8.51, 1.43, 3.27], "O49": [3.81, 4.28, 3.57], "O52": [2.63, 8.4, 5.56], "O58": [11.72, 7.1, 4.91], "O64": [10.63, 2.89, 3.36], "O66": [3.39, 1.81, 4.23], "O68": [4.49, 8.86, 3.63], "Si96": [4.29, 1.33, 2.96], "Si99": [9.26, 2.59, 4.09], "Fe109": [1.91, -5.05, 4.98]}}, {"charge": "+1", "unpaired_electrons": 3, "carriers": "on or beside the defect", "lowest_of_the_charges_tried_at_fermi_levels": "above 3.45 eV and below 5.16 eV", "formation_energy_in_r2scan_ev": -0.08, "correction_included_in_hse06_ev": 0.59, "bonds_of_the_added_Fe": "O at 2.13, O at 2.19, O at 2.25, O at 2.41 Å", "atoms_with_most_spin": [{"atom": "Fe109", "spin": 2.93}], "other_minima": [{"uncorrected_energy_over_this_in_hse06_ev": 0.18, "unpaired_electrons": 3}, {"uncorrected_energy_over_this_in_hse06_ev": 0.53, "unpaired_electrons": 5}], "unpaired_electrons_tried_in_either_method": [1, 3, 5], "starts": {"HSE06": 5, "r²SCAN": 24}, "largest_force_ev_per_angstrom": 0.028, "relaxed_positions_of_atoms_that_moved_over_0.15_angstrom": {"O1": [3.68, 2.31, 1.74], "O23": [3.96, 6.67, 4.38], "O26": [4.15, -0.13, 2.54], "O39": [5.93, 1.68, 3.06], "O64": [10.68, 2.9, 3.38], "O68": [4.53, 8.99, 3.68], "Si96": [4.35, 1.4, 2.9], "Fe109": [1.85, -5.05, 4.97]}}, {"charge": "0", "unpaired_electrons": 4, "carriers": "on or beside the defect", "lowest_of_the_charges_tried_at_fermi_levels": "above 5.16 eV", "formation_energy_in_r2scan_ev": 4.25, "bonds_of_the_added_Fe": "none", "atoms_with_most_spin": [{"atom": "Fe109", "spin": 4.03}], "other_minima": [{"uncorrected_energy_over_this_in_hse06_ev": 0.16, "unpaired_electrons": 4}], "unpaired_electrons_tried_in_either_method": [0, 2, 4], "starts": {"HSE06": 2, "r²SCAN": 25}, "largest_force_ev_per_angstrom": 0.011, "relaxed_positions_of_atoms_that_moved_over_0.15_angstrom": {"Fe109": [0.39, -0.46, 3.76]}}], "notes_on_the_results": {"warnings": ["HSE06 often shares a hole between two O in silica, as at five of our six sites of Al there, where spin resonance finds it on one."]}}